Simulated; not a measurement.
{"formula": "LiTl3O4", "space_group": "I-42m", "property": "relaxed structure and formation energy", "method": {"name": "r²SCAN", "program": "our DFT code", "known_error": "On oxides and halides in our tests, it missed measured formation enthalpies by 0.07 eV per atom and volumes by 1% on average. Its competing phases and elements may have used any of our builds. Put on one zero, their energies agreed within 0.13 meV per atom in nine of ten, but about one magnetic run in fifty ended in another state."}, "notes": ["A learned potential took the relaxation's first steps, and DFT finished it. No distortion of lower symmetry was looked for, except any that an order of spins or orbitals brings, so the crystal may be unstable against one.", "The values with spin–orbit coupling rest on a further run, with no atom moved. All the others leave it out. In our tests on six compounds, our DFT code and VASP differed by 0.01 eV per atom on average in the coupling's effect on the formation energy.", "The hull is built from a list of measured and predicted phases of these elements, in the same method. Most of those were relaxed by a learned potential and then loosely by DFT, which in a few left the potential's cell as it was.", "Without spin–orbit coupling, which lowers free atoms of Tl, Pb, Bi and Po, the cohesive energy is too high.", "A label such as Tl1 counts that element's sites, in the structure's order.", "The formation energy is relative to bcc Li, hcp Tl and O₂ molecules.", "Our list of phases has no other structure of this formula, so none was compared."], "caution": "Some of these results are doubtful; see the notes after them.", "structure": {"cell": {"a": 5.138, "c": 9.999}, "sites": [["Li", "2a", 0, 0, 0], ["Tl", "2b", 0, 0, 0.5], ["Tl", "4d", 0, 0.5, 0.25], ["O", "8i", 0.2127, 0.2127, 0.131]], "relaxed_in": "r²SCAN", "before_relaxation": {"source": "a calculated one from the Alexandria database", "space_group": "I-42m", "cell": {"a": 5.191, "c": 10.27}, "sites": [["Li", "2a", 0, 0, 0], ["Tl", "2b", 0, 0, 0.5], ["Tl", "4d", 0, 0.5, 0.25], ["O", "8i", 0.2184, 0.2184, 0.1285]]}}, "values": {"formation_energy_eV_per_atom": -0.908, "energy_above_hull_meV_per_atom": 106, "cohesive_energy_eV_per_atom": 3.31, "band_gap_eV": 0.19, "gap_is_direct": false, "least_direct_gap_eV": 0.44, "density_g_per_cm3": 8.61, "volume_Å3_per_atom": 16.49, "magnetic_order": "none", "formation_energy_with_spin_orbit_eV_per_atom": -0.877, "band_gap_with_spin_orbit_eV": 0.17, "least_direct_gap_with_spin_orbit_eV": 0.43, "dimensions_of_bonding": 3, "is_polar": false, "nearest_neighbours_Å": {"Li–O": 2.03, "Tl–O": 2.19}, "neighbours": {"Li": "4 O at 2.03 Å [LiO₄ tetrahedron, angles 99 to 115°]", "Tl1": "4 O at 2.46 Å [TlO₄ tetrahedron, angles 106 to 116°]", "Tl2": "4 O at 2.19 Å [TlO₄ tetrahedron, angles 107 to 114°]", "O": "1 Li at 2.03 Å and 3 Tl (2 at 2.19 and 1 at 2.46 Å)"}, "shortest_distances_of_other_pairs_Å": {"Li–Tl": 3.58, "Tl–Tl": 3.58}, "lowest_mixture_of_other_formulas": [{"formula": "LiTlO2", "space_group": "P4/nmm", "share_of_atoms": 0.5, "formation_energy_eV_per_atom": -1.279, "structure_is_from": "our own calculations"}, {"formula": "Tl4O3", "space_group": "P2_1/m", "share_of_atoms": 0.292, "formation_energy_eV_per_atom": -0.727, "structure_is_from": "the Materials Project"}, {"formula": "Tl2O3", "space_group": "Ia-3", "share_of_atoms": 0.208, "formation_energy_eV_per_atom": -0.783, "structure_is_from": "the Materials Project"}], "energy_above_that_mixture_meV_per_atom": 106}, "notes_on_the_results": {"notes": ["With a gap as narrow as this crystal's, r²SCAN can put the wrong valley lowest, as it does in Ge.", "Through its 4 O, Li shares corners with 12 Tl. Through its 4 O, each Tl shares corners with 4 Li and 8 Tl (Tl–O–Tl 101 to 112°).", "No moments survive from a start with parallel spins.", "The band gap is indirect, from a point near k = (0.63, 0, 0) to the zone-boundary point k = (0, 0, 1). The least direct gap lies at the zone-boundary point k = (0, 0, 1). Here k is in the reciprocal axes of the conventional cell.", "Spin–orbit coupling changes the gap by at most a third, and on average narrows the direct gaps by under a third of the least one, so the bands are taken not to be inverted by it.", "In r²SCAN, a gap as narrow as this crystal's is often half the real one, or less."]}, "run_times": {"relaxation_and_ground_state": ["The learned potential PET-MAD, first guess at the structure, which DFT may not use (8 atoms): 12 s on 4 vCPUs (AMD EPYC).", "Our DFT code, r²SCAN single point, 5 runs (8 atoms): from 3 s (5×5×5 k-mesh, light settings) to 4 s (5×5×5 k-mesh, spin-polarised, light settings) on 4 vCPUs (AMD EPYC), summing to 18 s.", "Our DFT code, r²SCAN relaxation (8 atoms, 128 k-points, 6 steps): 7 s on 4 vCPUs (AMD EPYC).", "Our DFT code, r²SCAN single point with band energies, 2 runs (8 atoms, 200 k-points): 4 s (bands at 19 k-points) and 9 s (bands at 101 k-points) on 4 vCPUs (AMD EPYC).", "Our DFT code, r²SCAN+SOC single point with band energies (8 atoms, 5×5×5 k-mesh, bands at 10 k-points): 6 s on 4 vCPUs (AMD EPYC).", "Our DFT code, r²SCAN+SOC single point with band energies (8 atoms, 5×5×5 k-mesh, with a search for the band edges over many further k-points): 5 s on 16 vCPUs (Intel Xeon).", "Together these used 5.1 vCPU-minutes."]}}